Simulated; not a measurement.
{"formula": "Ba3YIr2O9", "space_group": "P6_3/mmc", "property": "Bader charges", "method": {"name": "r²SCAN, with Bader's analysis of the density", "program": "our DFT code", "known_error": "In our tests on over 100 crystals, our DFT code's and VASP's mean charges of an element differed by 0.01 e in the median, and by about 0.3 e at most, in perchlorates, where our DFT code's match a calculation with all the electrons."}, "notes": ["Sites are numbered by element in the order of the structure's list, and are given only where an element's atoms differ by 0.05 e or more.", "A Bader charge is not an oxidation state: in a salt it's usually smaller, and in an alloy it also counts how the atoms share the space.", "Our own script averages the atoms' charges, and gives any maximum of the density on a bond between two like atoms of a non-metal or metalloid to those atoms.", "Electrons between the atoms, as in an electride, count as an atom's unless the density has a maximum there.", "The values leave out spin–orbit coupling.", "The remaining notes are on the crystal's structure and ground state.", "Without a U, r²SCAN can turn an insulating oxide or halide with moments into a metal.", "r²SCAN can give a metal moments that are too large, or that the real one lacks, and can choose the wrong order."], "caution": "The crystal's structure or ground state is in some doubt; see the notes after the results.", "structure": {"cell": {"a": 5.885, "c": 14.542}, "sites": [["Ba", "2b", 0, 0, 0.25], ["Ba", "4f", "1/3", "2/3", 0.0926], ["Y", "2a", 0, 0, 0], ["Ir", "4f", "1/3", "2/3", 0.6648], ["O", "6h", 0.5086, 0.0172, 0.25], ["O", "12k", 0.1766, 0.3532, 0.5873]], "relaxed_in": "r²SCAN", "starting_structure": "a calculated one from the Materials Project"}, "values": {"mean_charges_e": {"Ba": 1.61, "Y": 2.19, "Ir": 1.82, "O": -1.18}, "charges_of_unlike_sites_e": {"O1": -1.08, "O2": -1.23}, "mean_basin_volumes_Å3": {"Ba": 22.7, "Y": 11.6, "Ir": 11.2, "O": 12.9}}, "ground_state": {"method": "r²SCAN", "program": "our DFT code", "energy_above_hull_meV_per_atom": 0, "magnetic_order": "ferromagnetic", "kind_of_order_is_decided_in_this_method": false}, "notes_on_the_results": {"notes": ["The remaining notes are on the crystal's structure and ground state.", "The magnetic order is undecided, since the lowest states are too close to rank with confidence.", "Spin–orbit coupling takes the ground state's density of states at the Fermi level from 0.29 to 0.36 per eV per atom."]}, "run_times": {"this_property": ["Our DFT code, r²SCAN single point with Bader charges (30 atoms, 324 k-points, spin-polarised): 60 s on 16 vCPUs (AMD EPYC)."]}}